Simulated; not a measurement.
{"formula": "K2SrP2O6", "space_group": "C2/m", "property": "phonon spectrum", "method": {"name": "harmonic phonons by finite displacements in r²SCAN", "program": "The DFT code for the forces and phonopy 4.13 for the interpolation, with our own scripts for the force constants and sums", "known_error": "In our tests of r²SCAN on insulators without moments, the highest optical frequency at Γ, without any longitudinal shift, was typically 1.3% from the measured one (91 crystals) and the entropy at 298 K 1.2% (62), with nine in ten within about 6 and 4%, but one soft polar mode was 30% too low."}, "notes": ["The force constants are from frozen waves at 6 distinct wavevectors, on a superlattice that is at least 11 Å across.", "The LO–TO splitting is from Born charges and ε∞ found by perturbation theory with r²SCAN.", "The optical frequencies at Γ are without the shift of the longitudinal modes.", "The sums over the modes are given whether or not the crystal survives to each temperature, and leave out anharmonicity and thermal expansion.", "An instability between the calculated wavevectors could be missed, as could a weak one to a uniform strain.", "The Debye temperature is that of a Debye spectrum with the same mean frequency, and can lie far from the usual one, which rests on the sound waves.", "The dispersion's lines are in the reciprocal axes of the conventional cell, and run from Γ up to the wave that doubles the primitive cell. A point with * is interpolated, which is least sure for the lowest branches, and can make a real mode imaginary. At ζ = 0 the longitudinal modes have their shift for that direction.", "Wavevectors q are in the reciprocal axes of the conventional cell.", "The remaining notes are on the crystal's structure and ground state.", "The gap in r²SCAN is typically 20 to 30% too narrow, by our tests."], "values": {"has_imaginary_modes": false, "highest_frequency_cm-1": 1159, "optical_frequencies_at_gamma_cm-1": [77, 102, 102, 108, 109, 121, 122, 131, 138, 156, 157, 168, 181, 225, 257, 300, 325, 339, 445, 467, 495, 509, 509, 670, 922, 1034, 1055, 1064, 1072, 1077], "highest_longitudinal_frequency_at_gamma_cm-1": 1158, "frequencies_at_zone_boundary_cm-1": {"q = (0, 0, 1/2)": [54, 73, 82, 90, 97, 104, 105, 113, 118, 135, 136, 137, 156, 160, 168, 177, 231, 244, 299, 334, 334, 458, 469, 488, 509, 568, 667, 960, 1031, 1055, 1064, 1072, 1087], "q = (1, 0, 0)": [68, 68, 84, 96, 104, 107, 107, 117, 123, 128, 130, 133, 156, 161, 169, 179, 240, 262, 284, 329, 336, 458, 478, 487, 512, 528, 670, 922, 1034, 1050, 1070, 1108, 1114], "q = (1/2, 1/2, 0)": [71, 82, 96, 97, 100, 107, 108, 122, 130, 132, 142, 153, 159, 163, 179, 192, 212, 273, 292, 316, 342, 454, 472, 497, 509, 515, 669, 923, 1031, 1060, 1068, 1073, 1150], "q = (1/2, 1/2, 1/2)": [72, 78, 94, 97, 103, 106, 111, 113, 122, 129, 142, 143, 153, 158, 173, 185, 227, 265, 293, 308, 354, 456, 472, 493, 510, 540, 666, 919, 1031, 1064, 1080, 1090, 1114], "q = (1, 0, 1/2)": [74, 74, 90, 97, 102, 109, 114, 118, 125, 137, 138, 140, 159, 160, 176, 185, 231, 248, 294, 335, 340, 444, 478, 496, 516, 531, 665, 925, 1033, 1050, 1069, 1077, 1145]}, "dispersion_cm-1": {"(ζ, 0, 0)": {"ζ = 0": [0, 0, 0, 77, 101, 102, 108, 111, 121, 122, 131, 142, 156, 157, 172, 225, 250, 257, 300, 325, 339, 445, 472, 495, 509, 515, 670, 924, 1034, 1055, 1064, 1072, 1155], "ζ = 1/2*": [46, 50, 70, 90, 100, 103, 111, 112, 117, 122, 127, 134, 160, 161, 178, 206, 234, 262, 295, 332, 337, 450, 476, 491, 508, 526, 670, 926, 1034, 1052, 1067, 1077, 1143], "ζ = 1": [68, 68, 84, 96, 104, 107, 107, 117, 123, 128, 130, 133, 156, 161, 169, 179, 240, 262, 284, 329, 336, 458, 478, 487, 512, 528, 670, 922, 1034, 1050, 1070, 1108, 1114]}, "(0, ζ, 0)": {"ζ = 0": [0, 0, 0, 77, 101, 108, 109, 112, 121, 122, 136, 138, 156, 168, 181, 202, 225, 283, 300, 325, 339, 454, 467, 495, 509, 509, 670, 922, 1034, 1055, 1072, 1077, 1148], "ζ = 1/2*": [82, 87, 96, 97, 101, 104, 112, 119, 126, 133, 138, 150, 152, 172, 184, 188, 210, 270, 291, 315, 338, 458, 468, 495, 511, 517, 669, 918, 1030, 1060, 1071, 1088, 1138], "ζ = 1": [68, 68, 84, 96, 104, 107, 107, 117, 123, 128, 130, 133, 156, 161, 169, 179, 240, 262, 284, 329, 336, 458, 478, 487, 512, 528, 670, 922, 1034, 1050, 1070, 1108, 1114]}, "(0, 0, ζ)": {"ζ = 0": [0, 0, 0, 77, 101, 102, 108, 121, 122, 128, 131, 138, 156, 157, 168, 203, 250, 257, 300, 325, 339, 445, 467, 495, 509, 571, 670, 955, 1034, 1055, 1064, 1072, 1086], "ζ = 1/4*": [42, 48, 75, 80, 100, 102, 104, 109, 119, 129, 133, 143, 155, 156, 165, 196, 238, 251, 302, 329, 337, 451, 468, 492, 509, 569, 668, 957, 1032, 1055, 1064, 1072, 1086], "ζ = 1/2": [54, 73, 82, 90, 97, 104, 105, 113, 118, 135, 136, 137, 156, 160, 168, 177, 231, 244, 299, 334, 334, 458, 469, 488, 509, 568, 667, 960, 1031, 1055, 1064, 1072, 1087]}}, "density_of_states": {"bin_width_cm-1": 100, "percent_of_modes": [13, 35, 10, 6, 9, 6, 3, 0, 0, 3, 12, 3]}, "mean_frequency_cm-1": 389, "mean_frequency_by_element_cm-1": {"K": 118, "Sr": 149, "P": 601, "O": 449}, "debye_temperature_of_the_mean_frequency_K": 746, "widest_gap_cm-1": 248, "branch_groups": [{"branches": 21, "range_cm-1": [0, 354], "kinetic_energy_percent": {"O": 48, "K": 29, "Sr": 14}}, {"branches": 1, "range_cm-1": [444, 459], "kinetic_energy_percent": {"O": 82, "P": 18}}, {"branches": 1, "range_cm-1": [467, 480], "kinetic_energy_percent": {"O": 80, "P": 19}}, {"branches": 1, "range_cm-1": [487, 498], "kinetic_energy_percent": {"O": 69, "P": 31}}, {"branches": 2, "range_cm-1": [507, 575], "kinetic_energy_percent": {"O": 61, "P": 39}}, {"branches": 1, "range_cm-1": [665, 670], "kinetic_energy_percent": {"P": 58, "O": 42}}, {"branches": 1, "range_cm-1": [918, 960], "kinetic_energy_percent": {"O": 91}}, {"branches": 1, "range_cm-1": [1030, 1034], "kinetic_energy_percent": {"O": 76, "P": 24}}, {"branches": 4, "range_cm-1": [1050, 1159], "kinetic_energy_percent": {"O": 58, "P": 42}}], "zero_point_energy_meV_per_atom": 72.4, "vibrational_free_energy_meV_per_atom": {"50 K": 72, "100 K": 69, "200 K": 57, "298 K": 36, "600 K": -62, "1000 K": -246}, "vibrational_entropy_J_per_K_mol_atoms": {"50 K": 2.2, "100 K": 7.7, "200 K": 16.8, "298 K": 23.6, "600 K": 38.0, "1000 K": 49.8}, "isochoric_heat_capacity_J_per_K_mol_atoms": {"50 K": 5.1, "100 K": 10.6, "200 K": 15.7, "298 K": 18.4, "600 K": 22.4, "1000 K": 23.9}, "isochoric_specific_heat_at_298_K_J_per_g_K": 0.626, "mean_on_site_force_constant_N_per_m": {"K": 35, "Sr": 138, "P": 914, "O": 304}, "rms_displacement_along_one_axis_at_298_K_Å": {"K": 0.131, "Sr": 0.085, "P": 0.082, "O": 0.124}, "rms_displacement_along_one_axis_at_0_K_Å": {"K": 0.063, "Sr": 0.04, "P": 0.043, "O": 0.068}, "rms_displacement_by_axis_at_298_K_Å": {"K": {"a": 0.117, "b": 0.131, "c": 0.14}, "Sr": {"a": 0.085, "b": 0.084, "c": 0.081}, "P": {"a": 0.081, "b": 0.087, "c": 0.078}, "O": {"a": 0.12, "b": 0.129, "c": 0.123}}}, "structure": {"cell": {"a": 10.23, "b": 5.882, "c": 6.93, "beta": 123.21}, "sites": [["K", "4i", 0.2109, 0, 0.6921], ["Sr", "2a", 0, 0, 0], ["P", "4i", 0.464, 0, 0.3198], ["O", "4i", 0.2853, 0, 0.1703], ["O", "8j", 0.0337, 0.2836, 0.2871]], "relaxed_in": "r²SCAN", "starting_structure": "a calculated one from the Alexandria database"}, "ground_state": {"method": "r²SCAN", "program": "dft", "energy_above_hull_meV_per_atom": 21, "magnetic_order": "none"}, "notes_on_the_results": {"notes": ["The zone's boundary is listed only where a wave doubles the cell. The softest mode there has 39% of its kinetic energy on O, 31% on Sr, 19% on K and 10% on P. O moves furthest."]}, "run_times": {"this_property": ["r²SCAN single point, 92 runs: from 11 s (11 atoms, 4×4×4 k-mesh) to 38 s (22 atoms, 32 k-points) on 4 vCPUs (Intel Xeon), summing to 37 min.", "r²SCAN DFPT permittivity and Born charges with their ground state (11 atoms, 60 k-points, further k-points of its own for the field's response): 4 s on 16 vCPUs (AMD EPYC).", "phonopy, phonon spectrum and thermal properties from given force constants (11 atoms): 16 s on 4 vCPUs (Intel Xeon).", "phonopy, phonon density of states from given force constants (11 atoms): 6 s on 4 vCPUs (Intel Xeon).", "phonopy, phonon dispersion from given force constants (11 atoms): 1 s on 4 vCPUs (Intel Xeon).", "Together these used 2.5 vCPU-hours."]}}